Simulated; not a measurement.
{"formula": "CaLaCu2O5", "space_group": "P4/mmm", "property": "altermagnetism and spin splitting", "method": {"name": "r²SCAN", "program": "dft", "known_error": "Its classing of a given order agreed with a second analysis for all 137 antiferromagnets in our tests, so it is as sure as the calculated order and structure."}, "notes": ["These values belong to the calculated collinear order, which may well not be the real one, and another order would have others.", "The remaining notes are on the crystal's structure and ground state.", "Without a U, r²SCAN can turn an insulating oxide or halide with moments into a metal.", "r²SCAN can give a metal moments that are too large, or that the real one lacks, and can choose the wrong order."], "values": {"is_altermagnet": false, "largest_spin_moment_within_a_sphere_μB": 0.56}, "structure": {"cell": {"a": 3.827, "c": 7.058}, "sites": [["Ca", "1a", 0, 0, 0], ["La", "1b", 0, 0, 0.5], ["Cu", "2h", 0.5, 0.5, 0.2205], ["O", "1d", 0.5, 0.5, 0.5], ["O", "4i", 0, 0.5, 0.2196]], "relaxed_in": "r²SCAN", "starting_structure": "a calculated one from the Alexandria database"}, "ground_state": {"method": "r²SCAN", "program": "dft", "energy_above_hull_meV_per_atom": 57, "magnetic_order": "antiferromagnetic"}, "notes_on_the_results": {"notes": ["In the calculated order, spins are opposed in all of the Cu–Cu pairs at 3.11 Å and in all at 3.83 Å. The real crystal's pattern can be another.", "It isn't an altermagnet, since a translation takes one spin's atoms to the other's, which makes the two spins' bands the same at every k-point. None of the orders that were searched is one."]}}